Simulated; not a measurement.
{"formula": "VP2O7", "space_group": "P-1", "property": "band gap", "method": {"name": "HSE06, without phonons or spin–orbit coupling", "program": "dft", "known_error": "In our tests on seven magnetic oxides of Ti or V, HSE06's gap was 0.9 to 2.2 eV wider than the measured one."}, "notes": ["The least direct gap is taken within one spin.", "HSE06's band edges were sought on its k-mesh, at points where the ground state's bands lie at or near their edges, and where its own levels pointed to a narrower gap. So a place that symmetry doesn't fix is usually taken from those bands, and is only rough.", "Excitations within a partly filled d shell can absorb light far below this gap.", "Coordinates of k are in the reciprocal axes of the conventional cell.", "The remaining notes are on the crystal's structure and ground state.", "r²SCAN+U can choose the wrong magnetic order, or give one to a crystal that really has none.", "A U can give moments to a compound with one d electron that really has none, as it does the metal SrVO₃, and VO₂, whose ions really pair."], "values": {"band_gap_eV": 2.71, "gap_type": "indirect", "valence_top_at": "zone-boundary point k = (0.5, 0, −0.5)", "conduction_bottom_at": "near k = (−0.32, 0.17, 0.05)", "least_direct_gap_eV": 2.76, "least_direct_gap_at": "near k = (0.37, 0.01, −0.38)", "sizes_of_the_largest_moments_within_atomic_spheres_μB": {"V": 0.79}}, "structure": {"cell": {"a": 6.095, "b": 6.15, "c": 7.891, "alpha": 103.02, "beta": 95.69, "gamma": 104.07}, "sites": [["V", "2i", 0.1956, 0.3652, 0.2231], ["P", "2i", 0.0371, 0.8161, 0.1907], ["P", "2i", 0.2525, 0.5134, 0.6662], ["O", "2i", 0.1277, 0.2564, 0.6718], ["O", "2i", 0.1227, 0.6736, 0.7611], ["O", "2i", 0.1228, 0.2159, 0.979], ["O", "2i", 0.1637, 0.0675, 0.2742], ["O", "2i", 0.1959, 0.6605, 0.1721], ["O", "2i", 0.2588, 0.5186, 0.4781], ["O", "2i", 0.4936, 0.5764, 0.773]], "relaxed_in": "r²SCAN+U (U = 1 eV on V)", "starting_structure": "a calculated one from the Open Quantum Materials Database"}, "ground_state": {"method": "r²SCAN+U", "program": "dft", "energy_above_hull_meV_per_atom": 0, "band_gap_eV": 1.07, "magnetic_order": "ferromagnetic"}, "notes_on_the_results": {"notes": ["Both edges belong to the majority spin."]}, "run_times": {"this_property": ["HSE06 single point with band energies (20 atoms, 30 k-points, bands at 8 k-points, spin-polarised): 95 s on 16 vCPUs (Intel Xeon)."]}}